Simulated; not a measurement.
{"formula": "Mg6AgGa5", "space_group": "Cmmm", "property": "Bader charges", "method": {"name": "r²SCAN, with Bader's analysis of the density", "program": "our DFT code", "known_error": "In our tests on over 100 crystals, our DFT code's and VASP's mean charges of an element differed by 0.01 e in the median, and by about 0.3 e at most, in perchlorates, where our DFT code's match a calculation with all the electrons."}, "notes": ["Sites are numbered by element in the order of the structure's list, and are given only where an element's atoms differ by 0.05 e or more.", "A Bader charge is not an oxidation state: in a salt it's usually smaller, and in an alloy it also counts how the atoms share the space.", "Our own script averages the atoms' charges, and gives any maximum of the density on a bond between two like atoms of a non-metal or metalloid to those atoms.", "Electrons between the atoms, as in an electride, count as an atom's unless the density has a maximum there."], "values": {"mean_charges_e": {"Mg": 1.53, "Ag": -1.63, "Ga": -1.51}, "charges_of_unlike_sites_e": {"Ga1": -1.5, "Ga2": -1.55, "Ga3": -1.46}, "mean_basin_volumes_Å3": {"Mg": 6.6, "Ag": 30.4, "Ga": 30.0}}, "structure": {"cell": {"a": 4.263, "b": 12.824, "c": 8.061}, "sites": [["Mg", "4k", 0, 0, 0.2511], ["Mg", "8n", 0, 0.3328, 0.2449], ["Ag", "2b", 0.5, 0, 0], ["Ga", "2c", 0.5, 0, 0.5], ["Ga", "4i", 0, 0.1632, 0], ["Ga", "4j", 0, 0.1695, 0.5]], "relaxed_in": "r²SCAN", "starting_structure": "a calculated one from the Alexandria database"}, "ground_state": {"method": "r²SCAN", "program": "our DFT code", "energy_above_hull_meV_per_atom": 49, "magnetic_order": "none"}, "notes_on_the_results": {"notes": ["The remaining notes are on the crystal's structure and ground state.", "The crystal's relaxation began in space group P2/m with 12 atoms in the primitive cell, and ended within 0.03 Å of the higher symmetry of space group Cmmm."]}, "run_times": {"this_property": ["Our DFT code, r²SCAN single point with Bader charges (12 atoms, 384 k-points): 33 s on 4 vCPUs (AMD EPYC)."]}}